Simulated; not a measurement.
{"material": "amorphous SiO₂/largely crystalline HfO₂ with an oxide layer of 50% Po and 50% Th", "family": "dipole layers between amorphous silica and largely crystalline hafnia", "design": {"dopant": "Th", "codopant": "Po", "share": 50}, "added_cations_1e14_per_cm2": {"Po": 3.63, "Th": 3.63}, "method": "Learned potentials made this structure. NEP89 quenched the two films, and PET-MAD relaxed them, and then, with every mass set to 25 u, melted the middle of the stack at 5000 K, held it at 3200 K for 4.5 ps, cooled it to 1400 K in 9 ps and then to 100 K, and relaxed it. r²SCAN at 500 eV (PAW, Γ point, dipole correction) then relaxed it for up to 12 steps, towards 0.12 eV/Å. Atoms tagged 0 stayed where the potentials put them, and those tagged 2 moved as one body. The undoped stacks' and crystalline oxides' values were calculated beforehand in the DFT code, with the same PAW files. A threshold shift is the vacuum step of a blank, which is the same stack with a layer of HfO₂, less this stack's.", "check_against_measurements": "This method missed its check: for six elements, differences between mean shifts were 0.32 V off, where 0.25 was allowed and predicting no change gives 0.44. That supports a large change's direction, and not its size. The other quantities are unchecked. No measured shift was compared for Po. No measured shift was compared for Th.", "limits": "There is no silicon channel, gate metal or fixed charge, and the layer was put at the interface by hand. The potentials have no explicit long-range electrostatics. PET-MAD's energies favour large dipoles more than r²SCAN's do, so it probably exaggerates differences between layers. The slab's free faces can set its gap. The melt's height is fixed by an assumed volume for each oxide, which the added thickness mostly repeats.", "note": "This is one small glass. Its step scatters from glass to glass by 0.6 to 1.2 V, depending on the layer, so only the mean of many is a prediction. A state's shares are as the DFT code divides it among the atoms, and another division would give other shares.", "zero_of_the_shifts": "The blank only adds HfO₂ to HfO₂, which should shift nothing, yet its vacuum step lies 0.26 ± 0.05 V from that of the stack with no layer, for an unknown cause. So the zero of these shifts is unsure by about that much, and those from the blank were mostly more negative than the measured ones.", "threshold_shift_of_all_cells_V": {"mean": -0.834, "standard_error": 0.07, "cells": 127, "mean_from_the_stack_with_no_layer": -0.569}, "r2SCAN": {"vacuum_step_hafnia_less_silica_eV": -0.694, "slab_gap_eV": 4.042, "highest_filled_state_shares": {"Si": 0.01, "O": 0.9, "Hf": 0.01, "Po": 0.06, "Th": 0.02}, "lowest_empty_state_shares": {"Si": 0.03, "O": 0.47, "Hf": 0.04, "Po": 0.45, "Th": 0.01}, "threshold_shift_V": -0.779, "largest_force_left_eV_per_angstrom": 0.874, "dopants": {"Po": {"effective_coordination_number": 4.46, "oxygen_bond_angstrom": 2.142, "share_of_its_oxygens_on_Si": 0.25, "share_of_its_oxygens_on_Hf": 0.62}, "Th": {"effective_coordination_number": 6.27, "oxygen_bond_angstrom": 2.339, "share_of_its_oxygens_on_Si": 0.4, "share_of_its_oxygens_on_Hf": 0.6}}, "Si_O_Si_bridges": 41, "oxygens_on_one_Si": 13, "O_O_bonds": 0}, "structure_from_the_learned_potentials": {"cell_angstrom": [10.5, 10.5, 30.0], "elements": "Si Si O O O O O Si O O Si O O O Si O O O Si O O Si Si O O O O Si O O O O Si O Si O Si O Si O O O O O Si O Si Si Si O O Si Si O O O O O O Si O O O O O Si O Si Si O Si O O O O Hf O Hf Hf Hf O O O O O O Hf Hf Hf O O O Hf Hf Hf O O O O O Hf O O O O Hf Hf O O Hf O Hf O O O Hf Hf O O O Hf Hf O O Hf O Hf Hf O Hf O Hf O O O O O O O O O O O O O Po O Po Th O O O O O Th O O O Po O Th O O O O Po O Th", "tags": "000111010100000011001001000110110001111011011111100000000101101100010110222122122112112112122112112122221111222212121212121111222122111111112222111111111111111111111111", "positions_angstrom": [[7.484, 8.54, 6.45], [7.099, 0.85, 6.439], [1.597, 6.34, 6.108], [6.989, 1.399, 14.148], [3.903, 7.921, 14.883], [6.707, 6.344, 15.87], [4.735, 9.194, 9.117], [2.276, 10.294, 11.569], [6.748, 2.186, 5.572], [7.246, 2.576, 10.731], [2.865, 2.581, 6.575], [6.34, 3.605, 7.683], [8.898, 7.745, 6.497], [1.711, 3.65, 6.138], [1.023, 4.974, 6.749], [5.766, 0.5, 7.338], [1.284, 7.752, 12.829], [8.311, 4.685, 12.257], [5.43, 6.338, 6.214], [4.28, 2.982, 5.935], [5.956, 8.205, 13.325], [6.027, 9.98, 8.589], [9.657, 0.68, 8.269], [8.726, 7.292, 17.123], [5.428, 6.012, 7.829], [2.886, 7.628, 8.065], [1.308, 4.886, 8.351], [4.676, 7.259, 13.534], [1.575, 6.406, 10.538], [9.919, 5.189, 6.558], [6.453, 0.364, 9.843], [8.745, 7.795, 14.558], [6.574, 5.019, 8.466], [10.076, 2.051, 9.063], [5.82, 3.424, 6.142], [9.971, 2.045, 11.471], [5.919, 1.638, 10.662], [6.08, 3.596, 12.703], [2.247, 7.39, 11.632], [6.456, 7.503, 5.784], [1.792, 2.99, 10.396], [10.197, 4.545, 10.199], [7.07, 8.876, 7.998], [2.762, 10.201, 13.06], [7.068, 4.052, 11.43], [6.554, 4.927, 10.114], [8.305, 6.702, 15.648], [5.765, 2.109, 13.384], [9.709, 0.383, 11.188], [3.097, 2.569, 8.174], [2.08, 8.963, 5.978], [1.762, 10.338, 6.809], [2.645, 7.499, 6.46], [8.332, 1.097, 7.458], [2.472, 10.2, 8.253], [7.482, 9.965, 5.638], [10.321, 6.966, 8.508], [2.565, 8.79, 10.584], [4.007, 6.961, 5.771], [0.554, 5.763, 9.471], [2.996, 0.78, 10.503], [2.395, 1.121, 6.054], [9.375, 10.33, 9.636], [4.678, 2.561, 10.095], [0.201, 0.15, 7.138], [9.241, 6.435, 7.387], [7.943, 5.784, 8.078], [0.141, 2.957, 10.275], [3.154, 8.936, 8.986], [8.676, 10.311, 12.24], [3.109, 2.242, 9.77], [5.884, 4.93, 5.486], [5.487, 4.273, 22.498], [5.49, 7.774, 22.491], [8.015, 0.78, 22.692], [8.131, 6.287, 18.858], [8.012, 7.778, 22.689], [4.231, 0.773, 24.075], [5.658, 0.63, 20.257], [9.481, 4.276, 24.087], [2.761, 7.77, 22.682], [6.588, 6.135, 20.801], [9.479, 5.802, 20.299], [0.24, 0.786, 22.494], [1.22, 9.355, 16.926], [0.992, 9.534, 20.765], [4.232, 4.271, 24.08], [8.032, 9.375, 17.904], [0.132, 0.57, 16.98], [5.521, 2.525, 24.455], [1.338, 2.55, 20.893], [0.236, 4.274, 22.504], [9.481, 7.777, 24.076], [0.613, 4.665, 16.356], [0.36, 4.223, 20.239], [3.081, 2.519, 24.51], [1.294, 0.916, 18.723], [5.194, 2.933, 17.353], [0.272, 9.528, 24.438], [3.736, 7.124, 12.166], [1.649, 9.524, 22.971], [0.239, 7.772, 22.493], [2.765, 0.777, 22.684], [3.082, 9.521, 24.496], [1.393, 7.497, 18.858], [0.064, 1.014, 20.26], [5.699, 4.307, 20.331], [4.162, 0.992, 18.86], [8.331, 6.032, 24.508], [9.484, 0.778, 24.078], [5.492, 0.784, 22.496], [1.645, 2.524, 22.984], [6.457, 7.729, 18.521], [5.52, 9.525, 24.442], [0.654, 0.706, 14.968], [6.897, 6.026, 22.98], [2.818, 5.9, 18.843], [8.012, 4.277, 22.701], [1.508, 5.928, 20.854], [3.082, 6.026, 24.506], [5.553, 7.985, 20.413], [6.9, 9.528, 22.979], [9.38, 0.218, 18.752], [8.957, 10.177, 16.283], [5.256, 7.764, 16.684], [6.411, 2.485, 20.784], [4.23, 7.771, 24.07], [1.644, 6.021, 22.983], [8.334, 9.527, 24.507], [0.143, 7.58, 20.375], [0.271, 6.028, 24.454], [6.897, 2.528, 22.986], [4.112, 9.216, 17.321], [8.937, 8.158, 19.467], [6.83, 9.551, 20.871], [4.305, 9.655, 20.608], [4.849, 5.722, 13.989], [6.649, 0.286, 18.493], [4.106, 6.054, 17.225], [3.89, 4.538, 19.818], [8.333, 2.526, 24.514], [5.52, 6.025, 24.447], [0.273, 2.523, 24.457], [2.761, 4.273, 22.698], [5.421, 1.129, 12.125], [8.23, 3.036, 17.811], [0.35, 3.629, 14.454], [4.906, 0.952, 16.942], [7.591, 9.628, 14.077], [3.864, 7.397, 19.648], [2.438, 3.757, 15.848], [4.596, 2.436, 14.453], [6.621, 9.143, 16.212], [10.052, 2.597, 16.82], [5.027, 4.449, 15.748], [9.207, 5.356, 15.2], [9.483, 2.761, 19.84], [2.901, 1.017, 16.196], [2.172, 2.071, 14.56], [1.274, 4.59, 18.411], [1.624, 8.466, 14.965], [1.215, 6.472, 15.893], [9.237, 4.818, 17.804], [6.864, 4.639, 18.717], [7.41, 3.536, 15.853], [8.793, 3.583, 14.131], [0.697, 10.314, 11.427], [2.634, 9.532, 18.973]]}, "structure_after_r2SCAN": {"cell_angstrom": [10.5, 10.5, 30.0], "elements": "Si Si O O O O O Si O O Si O O O Si O O O Si O O Si Si O O O O Si O O O O Si O Si O Si O Si O O O O O Si O Si Si Si O O Si Si O O O O O O Si O O O O O Si O Si Si O Si O O O O Hf O Hf Hf Hf O O O O O O Hf Hf Hf O O O Hf Hf Hf O O O O O Hf O O O O Hf Hf O O Hf O Hf O O O Hf Hf O O O Hf Hf O O Hf O Hf Hf O Hf O Hf O O O O O O O O O O O O O Po O Po Th O O O O O Th O O O Po O Th O O O O Po O Th", "tags": "000111010100000011001001000110110001111011011111100000000101101100010110222122122112112112122112112122221111222212121212121111222122111111112222111111111111111111111111", "positions_angstrom": [[7.484, 8.54, 6.45], [7.099, 0.85, 6.439], [1.597, 6.34, 6.108], [6.987, 1.752, 14.07], [3.94, 7.814, 14.522], [6.447, 6.707, 15.654], [4.735, 9.194, 9.117], [2.258, 10.302, 11.526], [6.748, 2.186, 5.572], [7.264, 2.613, 10.66], [2.865, 2.581, 6.575], [6.34, 3.605, 7.683], [8.898, 7.745, 6.497], [1.711, 3.65, 6.138], [1.023, 4.974, 6.749], [5.766, 0.5, 7.338], [1.303, 7.884, 12.766], [8.19, 4.67, 12.247], [5.43, 6.338, 6.214], [4.28, 2.982, 5.935], [5.842, 8.344, 12.826], [6.027, 9.98, 8.589], [9.657, 0.68, 8.269], [8.442, 7.666, 16.847], [5.428, 6.012, 7.829], [2.886, 7.628, 8.065], [1.308, 4.886, 8.351], [4.732, 7.263, 13.156], [1.476, 6.419, 10.523], [9.919, 5.189, 6.558], [6.474, 0.37, 9.826], [8.423, 8.026, 14.248], [6.574, 5.019, 8.466], [10.076, 2.051, 9.063], [5.82, 3.424, 6.142], [10.002, 2.107, 11.46], [5.952, 1.648, 10.643], [5.853, 3.637, 12.429], [2.183, 7.403, 11.56], [6.456, 7.503, 5.784], [1.801, 3.039, 10.376], [10.14, 4.547, 10.154], [7.07, 8.876, 7.998], [2.79, 10.256, 13.002], [6.992, 4.086, 11.358], [6.503, 4.977, 10.079], [8.063, 6.992, 15.399], [5.679, 2.267, 13.283], [9.717, 0.46, 11.156], [3.097, 2.569, 8.174], [2.08, 8.963, 5.978], [1.762, 10.338, 6.809], [2.645, 7.499, 6.46], [8.332, 1.097, 7.458], [2.472, 10.2, 8.253], [7.482, 9.965, 5.638], [10.321, 6.966, 8.508], [2.495, 8.829, 10.536], [4.007, 6.961, 5.771], [0.512, 5.757, 9.449], [2.961, 0.802, 10.476], [2.395, 1.121, 6.054], [9.416, 10.328, 9.626], [4.685, 2.532, 10.079], [0.201, 0.15, 7.138], [9.241, 6.435, 7.387], [7.943, 5.784, 8.078], [0.148, 2.988, 10.249], [3.154, 8.936, 8.986], [8.618, 10.463, 12.141], [3.112, 2.263, 9.764], [5.884, 4.93, 5.486], [5.049, 4.766, 22.035], [5.052, 8.266, 22.028], [7.577, 1.272, 22.229], [7.742, 6.751, 18.574], [7.574, 8.27, 22.226], [3.793, 1.266, 23.612], [5.203, 1.091, 19.784], [9.042, 4.768, 23.624], [2.323, 8.263, 22.219], [6.173, 6.618, 20.348], [9.062, 6.362, 20.042], [-0.198, 1.279, 22.031], [0.754, 9.827, 16.495], [0.628, 10.04, 20.288], [3.794, 4.764, 23.618], [7.662, 9.82, 17.523], [-0.294, 1.012, 16.502], [5.083, 3.018, 23.992], [0.902, 3.061, 20.417], [-0.202, 4.766, 22.041], [9.043, 8.269, 23.613], [0.444, 5.108, 16.015], [-0.128, 4.732, 19.759], [2.643, 3.012, 24.047], [0.855, 1.401, 18.235], [5.036, 3.207, 17.049], [-0.166, 10.02, 23.975], [3.695, 7.054, 11.882], [1.211, 10.016, 22.508], [-0.2, 8.265, 22.03], [2.327, 1.269, 22.222], [2.644, 10.014, 24.033], [1.006, 8.002, 18.432], [-0.322, 1.503, 19.818], [5.26, 4.794, 19.898], [3.738, 1.322, 18.32], [7.893, 6.524, 24.046], [9.046, 1.27, 23.616], [5.053, 1.276, 22.033], [1.207, 3.016, 22.521], [6.147, 8.222, 18.176], [5.082, 10.017, 23.98], [0.219, 1.438, 14.549], [6.459, 6.518, 22.517], [2.402, 6.402, 18.34], [7.574, 4.769, 22.238], [1.112, 6.406, 20.374], [2.644, 6.519, 24.044], [5.111, 8.475, 19.989], [6.461, 10.02, 22.516], [8.929, 0.777, 18.296], [8.575, 10.539, 15.862], [4.948, 8.064, 16.444], [5.952, 2.95, 20.291], [3.791, 8.263, 23.607], [1.206, 6.513, 22.52], [7.895, 10.019, 24.044], [-0.236, 8.093, 19.954], [-0.167, 6.521, 23.992], [6.459, 3.02, 22.523], [3.459, 9.426, 16.533], [8.565, 8.686, 19.097], [6.386, 10.034, 20.407], [3.855, 10.111, 20.165], [5.068, 5.748, 13.51], [6.221, 0.7, 18.038], [3.889, 6.318, 16.895], [3.477, 5.116, 19.419], [7.895, 3.018, 24.051], [5.082, 6.517, 23.984], [-0.165, 3.016, 23.994], [2.323, 4.765, 22.235], [5.484, 1.112, 12.12], [7.798, 3.483, 17.56], [0.277, 4.104, 14.122], [4.556, 1.329, 16.454], [7.259, 9.828, 13.778], [3.559, 7.965, 18.904], [2.307, 4.159, 15.506], [4.475, 2.591, 14.301], [6.212, 9.517, 15.863], [9.55, 3.081, 16.35], [4.882, 4.814, 15.461], [9.05, 5.659, 15.098], [9.011, 3.191, 19.523], [2.501, 1.455, 15.801], [1.879, 2.606, 14.234], [0.976, 4.948, 18.018], [1.827, 8.814, 14.806], [1.263, 6.835, 15.856], [8.939, 5.179, 17.777], [6.488, 5.076, 18.31], [7.114, 3.999, 15.574], [8.711, 3.718, 14.125], [0.681, 10.376, 11.471], [2.221, 10.007, 18.442]]}, "run_times": ["melt and quench of 2 cells with the learned potential PET-MAD, 64 runs (168 atoms): 4,283 to 6,099 s each on 4 vCPUs (AMD EPYC).", "r²SCAN relaxation, 128 runs (168 atoms): 510 to 3,477 s each on 16 vCPUs (AMD EPYC, Intel Xeon).", "HSE06 single point, 4 runs (168 atoms): 760 to 1,526 s each on 16 vCPUs (AMD EPYC, Intel Xeon)."]}